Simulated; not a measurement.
{"formula": "SrTiO3", "space_group": "Imma", "property": "self-trapping of a carrier as a small polaron", "of": {"carrier": "electron"}, "method": {"name": "r²SCAN supercell at one k-point, searched from several distortions in PBEsol, with the carrier's self-interaction avoided by taking its energy from an orbital of the distorted, neutral cell and its forces from a run with a twentieth of it", "program": "VASP 6.6.1, with our DFT code for the permittivities", "known_error": "In 34 cases in oxides and halides, of which only three were free holes, it agreed with measurement on whether a carrier traps itself."}, "notes": ["A starting distortion around a single atom was calculated for Ti, and for no other element.", "The remaining notes are on the crystal's structure and ground state.", "The gap in r²SCAN is typically 20 to 30% too narrow, by our tests."], "caution": "Some of these results are doubtful; see the notes after them.", "values": {"trapping_energy_eV": 0.0}, "structure": {"cell": {"a": 5.522, "b": 7.805, "c": 5.53}, "sites": [["Sr", "4e", 0, 0.25, 0.5003], ["Ti", "4a", 0, 0, 0], ["O", "4e", 0, 0.25, 0.0228], ["O", "8g", 0.25, 0.5115, 0.25]], "relaxed_in": "r²SCAN", "starting_structure": "a calculated one from the Open Quantum Materials Database"}, "ground_state": {"method": "r²SCAN", "program": "our DFT code", "energy_above_hull_meV_per_atom": 0, "magnetic_order": "none"}, "notes_on_the_results": {"notes": ["By its imaginary polar vibration the perfect crystal would distort at 0 K, and these numbers are for the undistorted form.", "The supercell has 60 atoms, and its images lie 9.6 Å apart. In that cell, at one mean-value k-point, away from Γ, VASP relaxed two starting distortions with PBEsol, in which none bound the electron, and then the likeliest of them with r²SCAN. In r²SCAN, at that k-point, the undistorted cell's lowest empty orbital is 94% on Ti, counting only what lies within spheres about the atoms, which would miss much of it if it is s-like.", "No self-trapped electron was found. From the likeliest starting structure it spread too far to count as localised in both functionals, even when the forces that it exerts on the atoms were artificially increased. So the trapping energy is given as 0. A large polaron, wider than the cell, isn't ruled out.", "The remaining notes are on the crystal's structure and ground state.", "The crystal's relaxation began in space group Pnma with 20 atoms in the primitive cell, and ended within 0.03 Å of the higher symmetry of space group Imma."]}, "run_times": {"this_property": ["Our DFT code, r²SCAN single point, 2 runs (10 atoms): 5 s (4×4×4 k-mesh) and 11 s (300 k-points) on 4 vCPUs (Intel Xeon).", "Our DFT code, r²SCAN DFPT Γ-point phonons, permittivity and Born charges with their ground state (10 atoms, 5×5×5 k-mesh, further k-points of its own for the field's response): 18 s on 16 vCPUs (AMD EPYC).", "pydefect, finite-size charge corrections, 2 runs: 2 s each on 4 vCPUs (AMD EPYC)."]}}